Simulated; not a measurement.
{"formula": "YSbO4", "space_group": "C2/c", "property": "large polarons", "method": {"name": "r²SCAN, by Fröhlich's model and Feynman's solution of it, from the band masses, the Born charges and the vibrations at Γ", "program": "dft", "known_error": "In our tests on six simple semiconductors and halides, the electrons' coupling lay within 20% of the value that follows from measurements in five (listed by Devreese, arXiv:cond-mat/0004497) and was half of it in CuCl (whose measured phonon we took from memory), and holes, edges of d or f bands and compounds of Pb, Bi or Po weren't tested."}, "notes": ["Spin–orbit coupling is left out. Where an edge is made of the levels of Sb, other than s levels, it can change that carrier's mass severalfold, and the other values change with the mass.", "Masses are in electron masses, at the polar phonons' energy from each band edge, and α is the Fröhlich coupling. The model leaves out short-range forces, which can trap a carrier whatever its α.", "Here k is in the reciprocal vectors of the cell that is given.", "The remaining notes are on the crystal's structure and ground state.", "The gap in r²SCAN is typically 20 to 30% too narrow, by our tests."], "caution": "The crystal's structure or ground state is in some doubt; see the notes after the results.", "values": {"electron_frohlich_coupling": 1.64, "electron_polaron_binding_meV": 112, "electron_polaron_mass_m_e": 0.59, "hole_frohlich_coupling": 5.05, "hole_polaron_binding_meV": 363, "hole_polaron_mass_m_e": 17, "mean_longitudinal_polar_phonon_meV": 67}, "structure": {"cell": {"a": 6.941, "b": 10.93, "c": 5.039, "beta": 128.88}, "sites": [["Y", "4e", 0, 0.1414, 0.25], ["Sb", "4e", 0, 0.593, 0.25], ["O", "8f", 0.1591, 0.2901, 0.6628], ["O", "8f", 0.2316, 0.4682, 0.2291]], "relaxed_in": "r²SCAN", "starting_structure": "a calculated one from the Open Quantum Materials Database"}, "ground_state": {"method": "r²SCAN", "program": "dft", "energy_above_hull_meV_per_atom": 41, "magnetic_order": "none"}, "notes_on_the_results": {"notes": ["ε∞ is 4.04 and ε₀ is 13.5, and 1/ε∞ − 1/ε₀, as a mean over directions, is 0.173. The longitudinal polar modes that screen most lie between 34 and 94 meV.", "Electrons, at Γ: the conductivity mass is 0.44, and α uses ⟨√m⟩² = 0.43. Summed over the polar modes, α is 1.64, and with a mean phonon of 67 meV the length √(ħ/2mω) is 11.6 Å. The polaron is bound by 112 meV, and its mass is 0.59.", "Holes, at the zone-boundary point k = (0, 1, 0): the conductivity mass is 3.9, and α uses ⟨√m⟩² = 4.0. Summed over the polar modes, α is 5.05, and with a mean phonon of 67 meV the length √(ħ/2mω) is 3.8 Å. The polaron is bound by 363 meV, and its mass is 17. By direction and band, the masses run from about 2.2 to 7.5 or more, so one mass stands for them only roughly. So heavy a carrier, with so short a length, may really be a small polaron, which this model doesn't describe. The band is no ellipsoid, and by a rough estimate its warping could change the polaron's mass by a tenth to a fifth.", "Each band within 0.12 eV of an edge is calculated out to 0.4 Å⁻¹ from it, and interpolated smoothly between the calculated directions. The conductivity mass is from the carriers' mean squared speed in those bands, by Boltzmann's weights. Their kT is set to two fifths of the phonons' energy, so that a parabolic band's current would be carried at that energy.", "For the coupling and the range of masses, a band is taken as a parabola in each direction, which understates α and the polaron's mass where it flattens further out. Where it doesn't reach the phonons' energy, the parabola is fitted where it comes nearest to that, and is rough. In the coupling, a split-off band counts by its Boltzmann factor at 300 K, or is left out if it's over 0.04 eV away and flat in some direction. A polaron's mass is the conductivity mass times the factor that Feynman's whole solution gives for the ellipsoid that best fits its band.", "The remaining notes are on the crystal's structure and ground state.", "The crystal lies 41 meV per atom above another structure of this formula, one from the Materials Project in space group P-1."]}, "run_times": {"this_property": ["r²SCAN DFPT Γ-point phonons, permittivity and Born charges with their ground state (12 atoms, 75 k-points, further k-points of its own for the field's response): 33 s on 16 vCPUs (Intel Xeon).", "r²SCAN single point with band energies, 2 runs (12 atoms, 75 k-points, bands at 105 k-points): 15 s each on 4 vCPUs (Intel Xeon).", "Together these used 11 vCPU-minutes."]}}